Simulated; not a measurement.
{"formula": "Ba4Mg(CN2)4F2", "space_group": "P2_1/c", "property": "surface energy and band edges", "of": {"face": "(1 0 0)", "termination": "N, with C at 1.11 Å beneath it as cut"}, "method": {"name": "r²SCAN on a slab, with HSE06 for the band edges that are marked so", "program": "dft", "known_error": "In our tests on ten faces, ionisation energies were on average 0.4 eV off in HSE06 and 0.8 in r²SCAN, and up to 1.1 and 1.7 too low (MgO), and seven faces' affinities 0.3 and 0.4 eV off on average, and up to 0.9 and 1.2; the surface energy is untested."}, "notes": ["The band edges are the crystal's own, and leave out the face's states in the gap.", "The cut isn't flat, but goes round some atoms.", "The cut breaks 16.6 Ba–N (2.76 to 2.88 Å), 5.5 Ba–F (2.73 Å) and 4.2 Ba–C (3.20 Å) bonds per nm², for the two new faces together.", "The slab is bare and stoichiometric. A learned potential (PET-OMat) chose its cut and starting positions, from which r²SCAN relaxed it, with its middle held. A reconstruction may have been missed.", "The remaining notes are on the crystal's structure and ground state.", "The gap in r²SCAN is typically 20 to 30% too narrow, by our tests."], "caution": "Some of these results are doubtful; see the notes after them.", "values": {"surface_energy_J_per_m2": 0.57, "ionisation_energy_eV": 5.89, "electron_affinity_eV": 1.71, "ionisation_energy_hse06_eV": 6.4, "electron_affinity_hse06_eV": 1.44, "gap_at_face_eV": 4.0, "empty_surface_states_below_conduction_bottom_eV": 0.18, "tensile_surface_stress_averaged_over_directions_N_per_m": -0.5, "outer_atoms_move_out_from_slab_middle_A": {"N": -0.79}}, "structure": {"cell": {"a": 8.393, "b": 8.571, "c": 8.431, "beta": 109.19}, "sites": [["Ba", "4e", 0.2571, 0.1731, 0.7578], ["Ba", "4e", 0.2884, 0.6673, 0.9124], ["Mg", "2a", 0, 0, 0], ["C", "4e", 0.0068, 0.6439, 0.1446], ["C", "4e", 0.4242, 0.0552, 0.1597], ["N", "4e", 0.0014, 0.0427, 0.2555], ["N", "4e", 0.0136, 0.7481, 0.0473], ["N", "4e", 0.2821, 0.0024, 0.0897], ["N", "4e", 0.4362, 0.6122, 0.2674], ["F", "4e", 0.3707, 0.1298, 0.4981]], "relaxed_in": "r²SCAN", "starting_structure": "a calculated one from the Materials Project", "slab": {"atoms": 114, "thickness_A": 23.8, "surface_cell": {"a": 8.43, "b": 8.57, "gamma": 90.0}}}, "ground_state": {"method": "r²SCAN", "program": "dft", "energy_above_hull_meV_per_atom": 0, "magnetic_order": "none"}, "notes_on_the_results": {"notes": ["Relaxing moves N atoms by up to 2.6 Å, so the values are of a face that has rearranged, and may no longer end as it was cut."]}, "run_times": {"this_property": ["The learned potential PET-OMat, first guess at the structure, which DFT may not use (38 atoms): 11 s on 4 vCPUs (AMD EPYC).", "The learned potential PET-OMat, screening and relaxations of candidate slabs, 4 runs: from 2.2 min (at most 128 atoms, 1 face) to 15 min (at most 128 atoms, 12 faces) on 16 vCPUs (AMD EPYC), summing to 28 min.", "r²SCAN relaxation in a fixed cell, 8 runs (4 k-points, cell with vacuum): from 41 s (76 atoms, 7 steps) to 77 s (114 atoms, 8 steps) on 16 vCPUs (AMD EPYC), summing to 7.7 min.", "r²SCAN single point, 16 runs: from 12 s (38 atoms, 36 k-points) to 90 s (114 atoms, 9 k-points, cell with vacuum) on 16 vCPUs (AMD EPYC), summing to 10 min.", "r²SCAN single point with band energies, 4 runs (114 atoms, 9 k-points, cell with vacuum): from 2.4 min to 3.9 min (both of those: bands at 20 k-points) on 16 vCPUs (AMD EPYC), summing to 12 min.", "r²SCAN single point with band energies, 2 runs (38 atoms, bands at 1 k-point): 15 s (12 k-points) and 20 s (20 k-points) on 4 vCPUs (AMD EPYC).", "HSE06 single point with band energies (38 atoms, 12 k-points, bands at 1 k-point): 33 s on 16 vCPUs (AMD EPYC).", "HSE06 single point, 4 runs (76 atoms, 4 k-points, cell with vacuum): 71 s to 1.9 min each on 16 vCPUs (AMD EPYC), summing to 6.4 min.", "Together these used 17 vCPU-hours.", "These runs were for 4 cuts of its faces together."]}}